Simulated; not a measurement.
{"title": "Diffusion of K through Nb₄N₃, by Nb vacancies", "series": ["Guests in Nb₄N₃, on the Nb site", "K in conducting nitrides, on a metal's site"], "method": "Plane-wave PAW DFT in our DFT code, in a neutral periodic cell of the ideal crystal, of fixed size, at 0 K, with no zero-point energy or spin–orbit coupling. The learned potential PET-OMat-S 1.0 proposed starting structures, and gives none of the values. r²SCAN relaxed them with quicker settings: a 2×2×2 k-mesh, a smearing of 0.2 eV, coarser grids, larger cores for a host's late metals, and plane waves that fade out around 390 eV. r²SCAN's energies are single points at those structures, on a 6×6×6 mesh (interpolated from a coarser one) with that cutoff at 510 eV and a search for lower electronic and magnetic states, and are extrapolated from a smearing of 0.1 eV to none. PBEsol, RPBE and optB86b-vdW gave single points on the coarse mesh, with spin only where r²SCAN has moments and with those structures stretched to each one's own lattice, and take r²SCAN's correction for the mesh.", "search": "The potential found 23 forms and tried 81 paths between them. r²SCAN then made 17 relaxations, screened the saddles that could matter by single points, and made 11 climbing-image elastic bands, from bent starts. No saddle's vibrations were calculated. The search allows one vacancy, within 5.5 Å of the guest, and at most one host atom on a wrong site, so it leaves out clusters of vacancies. This is diffusion through the perfect lattice, while in a real film grain boundaries are often much faster.", "definitions": "The migration barrier is the highest saddle of the lowest path found on which the guest can travel without end, over the defect's lowest form. The pair has to travel as a whole, so the vacancy must also get round the guest, or leave it and come back. A binding energy is positive where the two attract. The activation energies are the highest saddle over the lone guest on its site, with and without the cost of making the vacancy, and hold at low temperature while few guests are paired. But where a vacancy costs less than the binding energy, most guests on these sites are paired in equilibrium, so the one with equilibrium vacancies counts from the pair, and equals the migration barrier. Clusters aren't allowed for. A guest that prefers another sort of site has to pay that difference too. A removed host atom goes to a reservoir at either of two limits. Each is where the host meets that pure element (body-centred cubic Nb; N₂ gas) or, if that comes first, where the other element's vacancies cost nothing. Each method has its own limits, which are named as in r²SCAN. These are outer bounds, which ignore antisites, the host's other compounds and any that the guest would form. A relaxation volume is by how much the defect would swell the crystal at a fixed shape (which the bulk modulus also assumes), and directions are on the conventional cell's three axes.", "known_errors": "Against measurements, the main method's activation energies with equilibrium vacancies, taken at a pure element's chemical potential or midway between the two and not at these records' narrower limits, were 51% off on average (2.25 eV, and at worst 101% too high, for Mo in MoSi₂) for 10 cases in TiC, ZrC, NbC, NiAl, MoSi₂, TiSi₂, CoSi₂ and TiN, and 9 were too high. That misses our mark for the values. The other functionals erred alike. The cell's size and the search's limits explain a part. The rest, which wasn't tested, is probably that real samples are off stoichiometry, and diffuse by clusters of defects or along boundaries. So diffusion in a real film may be many decades faster. The barrier wasn't checked apart from the other terms. In tests, a final mesh 1.6 times as dense moved 9 barriers by 0.01 eV on average (0.4% of their size, and 0.03 eV at most), and 21 vacancies' formation energies by 0.03 eV on average (1.4% of their size, and 0.13 eV at most). Cells of twice the size moved 14 barriers by 0.09 eV on average (3.0% of their size, and 0.39 eV at most), and 12 vacancies' formation energies by 0.07 eV on average (2.3% of their size, and 0.29 eV at most). VASP in our DFT code's place moved 7 barriers by 0.01 eV on average (0.3% of their size, and 0.02 eV at most), and 4 vacancies' formation energies by 0.01 eV on average (0.3% of their size, and 0.02 eV at most). The search can miss a lower path or form. Of 53 routes that a test searched again, twice as hard and with other potentials, 4 ended with a saddle or a resting form over 0.1 eV lower, and 2 with one that much higher, by up to 23% of the barrier. Binding energies are less sure in proportion. The denser mesh moved 7 of them by 0.03 eV on average (9% of their size, and 0.06 eV at most), and the larger cells moved 10 by 0.04 eV (10%, and 0.14 eV at most).", "doubts": ["Some of these results are doubtful; see the notes after them."], "host": {"name": "Nb₄N₃", "structure": "Nb₄N₃ type, which is rock salt with ordered vacancies on a quarter of the nitrogen sites", "space_group": "I4/mmm (139)", "r²SCAN lattice constants, Å": [4.396, 4.396, 8.615], "r²SCAN bulk modulus, GPa": 299, "supercell": "112 sites, at least 12.31 Å from their images", "formation energy, eV per atom": {"r²SCAN": -1.13, "PBEsol": -1.17, "RPBE": -0.84, "optB86b-vdW": -1.16}, "r²SCAN mean Bader charges, e": {"Nb": 1.36, "N": -1.82}, "r²SCAN chemical potentials, in eV from the pure elements'": {"Nb-rich (where N vacancies cost nothing)": {"Nb": -0.1, "N": -2.51}, "N-rich (where Nb vacancies cost nothing)": {"Nb": -1.73, "N": -0.34}}}, "values": {"migration barrier, eV": {"r²SCAN": 3.62, "PBEsol": 3.8, "RPBE": 3.52, "optB86b-vdW": 3.62}, "vacancy's formation energy, eV": {"against pure Nb": {"r²SCAN": 1.73, "PBEsol": 2.21, "RPBE": 1.45, "optB86b-vdW": 2.07}, "Nb-rich (where N vacancies cost nothing)": {"r²SCAN": 1.63, "PBEsol": 2.2, "RPBE": 1.37, "optB86b-vdW": 2.05}, "N-rich (where Nb vacancies cost nothing)": {"r²SCAN": 0.0, "PBEsol": 0.16, "RPBE": 0.0, "optB86b-vdW": 0.04}}, "activation energy with equilibrium vacancies, eV": {"Nb-rich (where N vacancies cost nothing)": {"r²SCAN": 5.15, "PBEsol": 5.66, "RPBE": 4.64, "optB86b-vdW": 5.42}, "N-rich (where Nb vacancies cost nothing)": {"r²SCAN": 3.62, "PBEsol": 3.8, "RPBE": 3.52, "optB86b-vdW": 3.62}}, "binding energy of the lowest pair, eV": {"r²SCAN": 0.1, "PBEsol": 0.34, "RPBE": 0.26, "optB86b-vdW": 0.24}, "activation energy at a fixed concentration of vacancies, eV": {"r²SCAN": 3.52, "PBEsol": 3.46, "RPBE": 3.26, "optB86b-vdW": 3.38}, "the path's highest hop that moves the guest": {"in which": "the guest moves 2.88 Å", "its top over the lowest pair, eV": {"r²SCAN": 2.69, "PBEsol": 2.98, "RPBE": 2.56, "optB86b-vdW": 2.88}}, "directions": "That barrier is for travel within the (0 0 1) plane or any equivalent. A vacancy that goes further than 5.5 Å from the guest wasn't tried, and might open more directions at that barrier.", "migration barrier in all three dimensions (an upper bound), eV": {"r²SCAN": 4.61, "PBEsol": 4.87, "RPBE": 4.49, "optB86b-vdW": 4.69}, "agreement": "r²SCAN, PBEsol, RPBE and optB86b-vdW put the migration barrier from 3.52 to 3.80 eV, a spread of 8% of r²SCAN's value."}, "rates": {"about": "Each is log₁₀ of a rate in s⁻¹, as ν exp(−E/kT) with that functional's energy. ν is 4.3 THz, the frequency in a sine-shaped well of the limiting hop's r²SCAN height, length and mass. That leaves out the entropy and the number of equivalent hops, which can add two or more decades, and an error of 0.1 eV is 0.75 decades at 400 °C.", "one pair's passages over the highest saddle": {"100 °C": {"r²SCAN": -36.3, "PBEsol": -38.7, "RPBE": -34.9, "optB86b-vdW": -36.2}, "400 °C": {"r²SCAN": -14.5, "PBEsol": -15.8, "RPBE": -13.7, "optB86b-vdW": -14.5}, "800 °C": {"r²SCAN": -4.4, "PBEsol": -5.2, "RPBE": -3.9, "optB86b-vdW": -4.4}}}, "the lowest form, in r²SCAN": {"form": "The guest lies off the sites, 1.03 Å from the nearest. Empty or shared sites: Nb (1.0 Å from the guest), N (1.6 Å from the guest), Nb (2.0 Å from the guest). An atom of N (3.0 Å from the guest) lies off the sites, 2.11 Å from an atom of Nb.", "guest's nearest atoms' distances, Å": {"N": [2.54, 2.54, 2.76, 2.94, 2.95, 3.03], "Nb": [2.91, 2.91, 2.95, 2.95, 3.24]}, "guest's Bader charge, e": 0.63, "guest's Bader volume, Å³": 14.7, "guest's moment, μB": 0.0, "relaxation volume, Å³": 2.3, "atoms around the guest (x y z from it, Å)": "N -2.33 -0.73 -0.68; N 2.33 -0.73 -0.68; N 0.00 -0.66 -2.68; Nb -2.40 1.46 -0.74; Nb 2.40 1.46 -0.74; N 2.17 1.41 1.40; N -2.17 1.41 1.40; Nb -2.35 -0.75 1.61; Nb 2.35 -0.75 1.61; N 0.00 -2.95 -0.67; Nb 0.00 1.40 -2.92; Nb 0.00 -3.02 1.44"}, "the highest saddle, in r²SCAN": {"on a hop in which": "an atom of Nb moves 3.01 Å", "that atom's nearest atoms' distances, Å": {"N": [2.05, 2.37], "Nb": [2.61]}, "guest's nearest atoms' distances, Å": {"N": [2.36, 2.38, 2.4, 2.41, 2.5], "Nb": [2.95, 2.98, 2.99, 3.01, 3.04]}, "guest's Bader charge, e": 0.6, "guest's Bader volume, Å³": 12.3, "guest's moment, μB": 0.0, "relaxation volume, Å³": 5.4, "atoms around the guest (x y z from it, Å)": "N 0.05 -2.34 0.32; N 0.03 2.36 0.31; N -2.38 0.22 0.20; N 2.39 0.03 0.28; N 0.08 0.00 2.50; Nb 0.00 -2.29 -1.86; Nb -2.26 0.02 -1.95; Nb -2.22 -1.43 1.41; Nb 0.04 2.34 -1.89; Nb 2.37 0.04 -1.90; Nb -2.17 2.28 0.29; Nb 2.26 -2.18 0.36; Nb 2.23 2.24 0.37; Nb 0.10 2.14 2.43; Nb 0.17 -2.16 2.49; Nb 2.26 0.03 2.41"}, "path": {"about": "Energies here are r²SCAN's with the quicker settings, over form A, which is the lowest with the final ones. These hops can be repeated without end, and each round advances the guest by 2.2 Å along [1 0 0] on average.", "forms": {"A": {"energy, eV": 0.0, "form": "The guest lies off the sites, 1.03 Å from the nearest. Empty or shared sites: Nb (1.0 Å from the guest), N (1.6 Å from the guest), Nb (2.0 Å from the guest). An atom of N (3.0 Å from the guest) lies off the sites, 2.11 Å from an atom of Nb."}, "B": {"energy, eV": 0.18, "form": "The guest is on a site of Nb, 0.21 Å from its centre. Empty site: Nb (5.5 Å from the guest)."}, "C": {"energy, eV": 0.73, "form": "The guest is on a site of Nb, 0.21 Å from its centre. Empty site: Nb (5.5 Å from the guest)."}, "D": {"energy, eV": 0.42, "form": "The guest is on a site of Nb, 0.26 Å from its centre. Empty site: Nb (3.0 Å from the guest)."}, "E": {"energy, eV": 1.42, "form": "The guest is on a site of Nb, 0.15 Å from its centre. Empty site: Nb (3.2 Å from the guest)."}}, "hops": [{"from": "B", "to": "C", "in which": "an atom of Nb moves 3.02 Å", "top, eV": 3.36}, {"from": "C", "to": "D", "in which": "an atom of Nb moves 3.0 Å", "top, eV": 3.52}, {"from": "D", "to": "E", "in which": "an atom of Nb moves 3.01 Å", "top, eV": 3.7}, {"from": "E", "to": "D", "in which": "an atom of Nb moves 3.01 Å", "top, eV": 3.7}, {"from": "D", "to": "D", "in which": "the guest moves 2.88 Å", "top, eV": 2.76}, {"from": "D", "to": "C", "in which": "an atom of Nb moves 3.0 Å", "top, eV": 3.52}, {"from": "C", "to": "B", "in which": "an atom of Nb moves 3.02 Å", "top, eV": 3.36}]}, "notes_on_the_results": {"doubts": ["The host's atoms are arranged otherwise in the lowest pair than round the lone vacancy. The other methods take r²SCAN's choice for each, which may itself make their binding energies differ."]}, "run_times": ["r²SCAN relaxation of the perfect supercell, in our DFT code (112 atoms): 61 s on 16 vCPUs (AMD EPYC).", "r²SCAN single points at the full cutoff, on the fine mesh with a search for lower electronic states, and on the coarse mesh, in our DFT code, 2 runs (111 to 112 atoms): 877 to 1,091 s each on 16 vCPUs (AMD EPYC).", "single points in PBEsol, RPBE, optB86b-vdW, in our DFT code, 2 runs (111 to 112 atoms): 123 to 143 s each on 8 vCPUs (AMD EPYC).", "relaxations of a reference crystal or molecule in each functional, in our DFT code, 8 runs (1 to 7 atoms): 7 to 106 s each on 8 vCPUs (AMD EPYC).", "a search for forms and paths with the learned potential PET-OMat-S 1.0, which only proposes structures (111 atoms): 446 s on 8 vCPUs (Intel Xeon).", "a stretch of the search for the lowest path, which is many r²SCAN relaxations and elastic bands, in our DFT code (111 atoms): 291 s on one H100.", "r²SCAN single points at the full cutoff, on the fine mesh with a search for lower electronic states, and on the coarse mesh, in our DFT code, 8 runs (111 to 112 atoms): 39 to 62 s each on one H100.", "single points in PBEsol, RPBE, optB86b-vdW, in our DFT code, 2 runs (111 to 112 atoms): 16 to 50 s each on one H100.", "a search for single sites' forms with the learned potential PET-OMat-S 1.0, which only proposes structures, 2 runs (111 to 112 atoms): 83 to 933 s each on 4 vCPUs (AMD EPYC).", "r²SCAN relaxations of one site, in our DFT code, 2 runs (111 to 112 atoms): 179 to 590 s each on 8 vCPUs (AMD EPYC, AMD EPYC 9755)."]}